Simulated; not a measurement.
{"series": "A molecule breaks one of a surface atom's bonds (the etchant: H₂O; the surface: α-cristobalite SiO₂(101) with 4.9 single silanols per nm²; the site: 1; the bond: to *O (a back bond); the atom's end groups: (OH); the atom's bonds to the solid: 3)", "what_changes": "the proton's relay", "about": "These values are gathered from the members' own records, and the series may have further members that aren't given here. A pair of members is compared in the methods that have both. The methods disagree on it if two put it in opposite orders, each by more than any stated margin, and it's otherwise too close to tell if one is within that margin. Signs are counted likewise. A percentage is null where the mean size is within the margin. Agreement between methods doesn't show that they're right.", "quantities": [{"quantity": "the barrier from the lowest earlier minimum on the surface to the saddle, in eV", "methods_and_checks": ["Plane-wave PAW DFT on slabs in VASP 6.6.1, with no zero-point terms. A learned potential proposed the structures, r²SCAN+rVV10 converged them, and any other method is a single point on those. Where 17 saddles from the same search were set against experiments, mostly for small molecules on silicon and metals, r²SCAN+rVV10's energy from the gas was off by 0.38 eV on average (70% of their mean size), and too low in 16. Against seven measured activation energies of eliminations from silanes, halodisilanes and germanes in the gas, r²SCAN+rVV10 with zero-point terms was off by 0.18 eV on average (8%), and missed our mark on the changes between like reactions (0.28 eV off, or about 100% of their mean size). On those molecules ωB97M-V (7%) and CCSD(T) (5%) met our marks. The highest step of one atom's removal didn't predict the measured activation energies of eight whole etches of Si and SiO₂, and missed our mark. Three of those, all by halogens or their atoms, had a stage for which no path to a stable product was found, and the other five were off by 0.8 eV on average (about 80%). These checks, and any counts of repeated searches, are from calculations in our DFT code, another code. The quickest 26 of 28 steps that were searched afresh in both codes had the same sort of outcome, though in one a search found only a part of the path. Their r²SCAN+rVV10 barriers and other energies differed by a mean 0.018 eV (under 2%), and by at most 0.05 eV but for two reaction energies (0.13 and 0.28 eV), whose searches probably found different products. The other 2 weren't compared. RPBE has no dispersion term, so can put a state that dispersion binds, as it does a large adsorbed molecule, far too high. The methods' agreement is therefore also counted without it. A value “on a cluster” is a hybrid's on the slab, corrected to the named method on a cluster that is cut from it, and so isn't independent of that hybrid's."], "members": [{"member": "NH₃", "r²SCAN+rVV10": 1.02, "CCSD(T) on a cluster": 1.22, "HSE06-D3(BJ)": 1.12, "rev-vdW-DF2": 1.04, "RPBE": 1.48, "ωB97M-V on a cluster": 1.14}, {"member": "a group of the surface", "note": "Its own record lists a doubt.", "r²SCAN+rVV10": 2.36, "CCSD(T) on a cluster": 2.61, "HSE06-D3(BJ)": 2.48, "rev-vdW-DF2": 2.29, "RPBE": 2.7, "ωB97M-V on a cluster": 2.54}], "agreement": {"margin": 0.03, "all methods but CCSD(T) on a cluster and RPBE and ωB97M-V on a cluster": {"on_each_member's_sign": {"agree": 2, "disagree": 0}, "on_each_pair's_order": {"agree": 1, "disagree": 0}}, "all methods": {"on_each_member's_sign": {"agree": 2, "disagree": 0}, "on_each_pair's_order": {"agree": 1, "disagree": 0}}, "HSE06-D3(BJ) against r²SCAN+rVV10": {"on_each_member's_sign": {"agree": 2, "disagree": 0}, "on_each_pair's_order": {"agree": 1, "disagree": 0}, "mean_difference": 0.11, "mean_absolute_difference_as_percent_of_the_mean_size": 6.5, "mean_absolute_difference_in_changes_between_members_as_percent_of_their_mean_size": 1.5}, "rev-vdW-DF2 against r²SCAN+rVV10": {"on_each_member's_sign": {"agree": 2, "disagree": 0}, "on_each_pair's_order": {"agree": 1, "disagree": 0}, "mean_difference": -0.025, "mean_absolute_difference_as_percent_of_the_mean_size": 2.7, "mean_absolute_difference_in_changes_between_members_as_percent_of_their_mean_size": 6.7}, "CCSD(T) on a cluster against r²SCAN+rVV10": {"on_each_member's_sign": {"agree": 2, "disagree": 0}, "on_each_pair's_order": {"agree": 1, "disagree": 0}, "mean_difference": 0.225, "mean_absolute_difference_as_percent_of_the_mean_size": 13.3, "mean_absolute_difference_in_changes_between_members_as_percent_of_their_mean_size": 3.7}, "RPBE against r²SCAN+rVV10": {"on_each_member's_sign": {"agree": 2, "disagree": 0}, "on_each_pair's_order": {"agree": 1, "disagree": 0}, "mean_difference": 0.4, "mean_absolute_difference_as_percent_of_the_mean_size": 23.7, "mean_absolute_difference_in_changes_between_members_as_percent_of_their_mean_size": 9.0}, "ωB97M-V on a cluster against r²SCAN+rVV10": {"on_each_member's_sign": {"agree": 2, "disagree": 0}, "on_each_pair's_order": {"agree": 1, "disagree": 0}, "mean_difference": 0.15, "mean_absolute_difference_as_percent_of_the_mean_size": 8.9, "mean_absolute_difference_in_changes_between_members_as_percent_of_their_mean_size": 4.5}}}, {"quantity": "the largest rise on the whole way from the reactants to the products, any desorption included, in eV", "methods_and_checks": ["Plane-wave PAW DFT on slabs in VASP 6.6.1, with no zero-point terms. A learned potential proposed the structures, r²SCAN+rVV10 converged them, and any other method is a single point on those. Where 17 saddles from the same search were set against experiments, mostly for small molecules on silicon and metals, r²SCAN+rVV10's energy from the gas was off by 0.38 eV on average (70% of their mean size), and too low in 16. Against seven measured activation energies of eliminations from silanes, halodisilanes and germanes in the gas, r²SCAN+rVV10 with zero-point terms was off by 0.18 eV on average (8%), and missed our mark on the changes between like reactions (0.28 eV off, or about 100% of their mean size). On those molecules ωB97M-V (7%) and CCSD(T) (5%) met our marks. The highest step of one atom's removal didn't predict the measured activation energies of eight whole etches of Si and SiO₂, and missed our mark. Three of those, all by halogens or their atoms, had a stage for which no path to a stable product was found, and the other five were off by 0.8 eV on average (about 80%). These checks, and any counts of repeated searches, are from calculations in our DFT code, another code. The quickest 26 of 28 steps that were searched afresh in both codes had the same sort of outcome, though in one a search found only a part of the path. Their r²SCAN+rVV10 barriers and other energies differed by a mean 0.018 eV (under 2%), and by at most 0.05 eV but for two reaction energies (0.13 and 0.28 eV), whose searches probably found different products. The other 2 weren't compared. RPBE has no dispersion term, so can put a state that dispersion binds, as it does a large adsorbed molecule, far too high. The methods' agreement is therefore also counted without it. A value “on a cluster” is a hybrid's on the slab, corrected to the named method on a cluster that is cut from it, and so isn't independent of that hybrid's."], "members": [{"member": "NH₃", "note": "It includes the relay's own desorption. In r²SCAN+rVV10 its surface after the step lies 0.27 eV above the lowest product found, so a better way to the gas may need up to that much less.", "r²SCAN+rVV10": 1.47, "CCSD(T) on a cluster": 1.48, "HSE06-D3(BJ)": 1.49, "rev-vdW-DF2": 1.52, "RPBE": 1.49, "ωB97M-V on a cluster": 1.47}, {"member": "a group of the surface", "note": "Its own record lists a doubt.", "r²SCAN+rVV10": 2.36, "CCSD(T) on a cluster": 2.61, "HSE06-D3(BJ)": 2.48, "rev-vdW-DF2": 2.29, "RPBE": 2.7, "ωB97M-V on a cluster": 2.54}], "agreement": {"margin": 0.03, "all methods but CCSD(T) on a cluster and RPBE and ωB97M-V on a cluster": {"on_each_member's_sign": {"agree": 2, "disagree": 0}, "on_each_pair's_order": {"agree": 1, "disagree": 0}}, "all methods": {"on_each_member's_sign": {"agree": 2, "disagree": 0}, "on_each_pair's_order": {"agree": 1, "disagree": 0}}, "HSE06-D3(BJ) against r²SCAN+rVV10": {"on_each_member's_sign": {"agree": 2, "disagree": 0}, "on_each_pair's_order": {"agree": 1, "disagree": 0}, "mean_difference": 0.07, "mean_absolute_difference_as_percent_of_the_mean_size": 3.7, "mean_absolute_difference_in_changes_between_members_as_percent_of_their_mean_size": 11.2}, "rev-vdW-DF2 against r²SCAN+rVV10": {"on_each_member's_sign": {"agree": 2, "disagree": 0}, "on_each_pair's_order": {"agree": 1, "disagree": 0}, "mean_difference": -0.01, "mean_absolute_difference_as_percent_of_the_mean_size": 3.1, "mean_absolute_difference_in_changes_between_members_as_percent_of_their_mean_size": 13.5}, "CCSD(T) on a cluster against r²SCAN+rVV10": {"on_each_member's_sign": {"agree": 2, "disagree": 0}, "on_each_pair's_order": {"agree": 1, "disagree": 0}, "mean_difference": 0.13, "mean_absolute_difference_as_percent_of_the_mean_size": 6.8, "mean_absolute_difference_in_changes_between_members_as_percent_of_their_mean_size": 27.0}, "RPBE against r²SCAN+rVV10": {"on_each_member's_sign": {"agree": 2, "disagree": 0}, "on_each_pair's_order": {"agree": 1, "disagree": 0}, "mean_difference": 0.18, "mean_absolute_difference_as_percent_of_the_mean_size": 9.4, "mean_absolute_difference_in_changes_between_members_as_percent_of_their_mean_size": 36.0}, "ωB97M-V on a cluster against r²SCAN+rVV10": {"on_each_member's_sign": {"agree": 2, "disagree": 0}, "on_each_pair's_order": {"agree": 1, "disagree": 0}, "mean_difference": 0.09, "mean_absolute_difference_as_percent_of_the_mean_size": 4.7, "mean_absolute_difference_in_changes_between_members_as_percent_of_their_mean_size": 20.2}}}, {"quantity": "the saddle's energy from the gas, in eV", "methods_and_checks": ["Plane-wave PAW DFT on slabs in VASP 6.6.1, with no zero-point terms. A learned potential proposed the structures, r²SCAN+rVV10 converged them, and any other method is a single point on those. Where 17 saddles from the same search were set against experiments, mostly for small molecules on silicon and metals, r²SCAN+rVV10's energy from the gas was off by 0.38 eV on average (70% of their mean size), and too low in 16. Against seven measured activation energies of eliminations from silanes, halodisilanes and germanes in the gas, r²SCAN+rVV10 with zero-point terms was off by 0.18 eV on average (8%), and missed our mark on the changes between like reactions (0.28 eV off, or about 100% of their mean size). On those molecules ωB97M-V (7%) and CCSD(T) (5%) met our marks. The highest step of one atom's removal didn't predict the measured activation energies of eight whole etches of Si and SiO₂, and missed our mark. Three of those, all by halogens or their atoms, had a stage for which no path to a stable product was found, and the other five were off by 0.8 eV on average (about 80%). These checks, and any counts of repeated searches, are from calculations in our DFT code, another code. The quickest 26 of 28 steps that were searched afresh in both codes had the same sort of outcome, though in one a search found only a part of the path. Their r²SCAN+rVV10 barriers and other energies differed by a mean 0.018 eV (under 2%), and by at most 0.05 eV but for two reaction energies (0.13 and 0.28 eV), whose searches probably found different products. The other 2 weren't compared. RPBE has no dispersion term, so can put a state that dispersion binds, as it does a large adsorbed molecule, far too high. The methods' agreement is therefore also counted without it. A value “on a cluster” is a hybrid's on the slab, corrected to the named method on a cluster that is cut from it, and so isn't independent of that hybrid's."], "members": [{"member": "NH₃", "r²SCAN+rVV10": -0.34, "CCSD(T) on a cluster": 0.02, "HSE06-D3(BJ)": -0.15, "rev-vdW-DF2": -0.22, "RPBE": 0.9, "ωB97M-V on a cluster": -0.09}, {"member": "a group of the surface", "note": "Its own record lists a doubt.", "r²SCAN+rVV10": 1.61, "CCSD(T) on a cluster": 1.93, "HSE06-D3(BJ)": 1.76, "rev-vdW-DF2": 1.6, "RPBE": 2.3, "ωB97M-V on a cluster": 1.84}], "agreement": {"margin": 0.03, "all methods but CCSD(T) on a cluster and RPBE and ωB97M-V on a cluster": {"on_each_member's_sign": {"agree": 2, "disagree": 0}, "on_each_pair's_order": {"agree": 1, "disagree": 0}}, "all methods": {"on_each_member's_sign": {"agree": 1, "disagree": 1}, "on_each_pair's_order": {"agree": 1, "disagree": 0}}, "HSE06-D3(BJ) against r²SCAN+rVV10": {"on_each_member's_sign": {"agree": 2, "disagree": 0}, "on_each_pair's_order": {"agree": 1, "disagree": 0}, "mean_difference": 0.17, "mean_absolute_difference_as_percent_of_the_mean_size": 17.4, "mean_absolute_difference_in_changes_between_members_as_percent_of_their_mean_size": 2.1}, "rev-vdW-DF2 against r²SCAN+rVV10": {"on_each_member's_sign": {"agree": 2, "disagree": 0}, "on_each_pair's_order": {"agree": 1, "disagree": 0}, "mean_difference": 0.055, "mean_absolute_difference_as_percent_of_the_mean_size": 6.7, "mean_absolute_difference_in_changes_between_members_as_percent_of_their_mean_size": 6.7}, "CCSD(T) on a cluster against r²SCAN+rVV10": {"on_each_member's_sign": {"agree": 1, "disagree": 0, "too_close_to_tell": 1}, "on_each_pair's_order": {"agree": 1, "disagree": 0}, "mean_difference": 0.34, "mean_absolute_difference_as_percent_of_the_mean_size": 34.9, "mean_absolute_difference_in_changes_between_members_as_percent_of_their_mean_size": 2.1}, "RPBE against r²SCAN+rVV10": {"on_each_member's_sign": {"agree": 1, "disagree": 1}, "on_each_pair's_order": {"agree": 1, "disagree": 0}, "mean_difference": 0.965, "mean_absolute_difference_as_percent_of_the_mean_size": 99.0, "mean_absolute_difference_in_changes_between_members_as_percent_of_their_mean_size": 28.2}, "ωB97M-V on a cluster against r²SCAN+rVV10": {"on_each_member's_sign": {"agree": 2, "disagree": 0}, "on_each_pair's_order": {"agree": 1, "disagree": 0}, "mean_difference": 0.24, "mean_absolute_difference_as_percent_of_the_mean_size": 24.6, "mean_absolute_difference_in_changes_between_members_as_percent_of_their_mean_size": 1.0}}}, {"quantity": "the adsorption energy, in eV", "methods_and_checks": ["Plane-wave PAW DFT on slabs in VASP 6.6.1, with no zero-point terms. A learned potential proposed the structures, r²SCAN+rVV10 converged them, and any other method is a single point on those. Where 17 saddles from the same search were set against experiments, mostly for small molecules on silicon and metals, r²SCAN+rVV10's energy from the gas was off by 0.38 eV on average (70% of their mean size), and too low in 16. Against seven measured activation energies of eliminations from silanes, halodisilanes and germanes in the gas, r²SCAN+rVV10 with zero-point terms was off by 0.18 eV on average (8%), and missed our mark on the changes between like reactions (0.28 eV off, or about 100% of their mean size). On those molecules ωB97M-V (7%) and CCSD(T) (5%) met our marks. The highest step of one atom's removal didn't predict the measured activation energies of eight whole etches of Si and SiO₂, and missed our mark. Three of those, all by halogens or their atoms, had a stage for which no path to a stable product was found, and the other five were off by 0.8 eV on average (about 80%). These checks, and any counts of repeated searches, are from calculations in our DFT code, another code. The quickest 26 of 28 steps that were searched afresh in both codes had the same sort of outcome, though in one a search found only a part of the path. Their r²SCAN+rVV10 barriers and other energies differed by a mean 0.018 eV (under 2%), and by at most 0.05 eV but for two reaction energies (0.13 and 0.28 eV), whose searches probably found different products. The other 2 weren't compared. RPBE has no dispersion term, so can put a state that dispersion binds, as it does a large adsorbed molecule, far too high. The methods' agreement is therefore also counted without it. A value “on a cluster” is a hybrid's on the slab, corrected to the named method on a cluster that is cut from it, and so isn't independent of that hybrid's."], "members": [{"member": "NH₃", "r²SCAN+rVV10": -1.36, "CCSD(T) on a cluster": -1.2, "HSE06-D3(BJ)": -1.27, "rev-vdW-DF2": -1.27, "RPBE": -0.58, "ωB97M-V on a cluster": -1.23}, {"member": "a group of the surface", "note": "Its own record lists a doubt.", "r²SCAN+rVV10": -0.75, "CCSD(T) on a cluster": -0.68, "HSE06-D3(BJ)": -0.72, "rev-vdW-DF2": -0.69, "RPBE": -0.4, "ωB97M-V on a cluster": -0.7}], "agreement": {"margin": 0.03, "all methods but CCSD(T) on a cluster and RPBE and ωB97M-V on a cluster": {"on_each_member's_sign": {"agree": 2, "disagree": 0}, "on_each_pair's_order": {"agree": 1, "disagree": 0}}, "all methods": {"on_each_member's_sign": {"agree": 2, "disagree": 0}, "on_each_pair's_order": {"agree": 1, "disagree": 0}}, "HSE06-D3(BJ) against r²SCAN+rVV10": {"on_each_member's_sign": {"agree": 2, "disagree": 0}, "on_each_pair's_order": {"agree": 1, "disagree": 0}, "mean_difference": 0.06, "mean_absolute_difference_as_percent_of_the_mean_size": 5.7, "mean_absolute_difference_in_changes_between_members_as_percent_of_their_mean_size": 9.8}, "rev-vdW-DF2 against r²SCAN+rVV10": {"on_each_member's_sign": {"agree": 2, "disagree": 0}, "on_each_pair's_order": {"agree": 1, "disagree": 0}, "mean_difference": 0.075, "mean_absolute_difference_as_percent_of_the_mean_size": 7.1, "mean_absolute_difference_in_changes_between_members_as_percent_of_their_mean_size": 4.9}, "CCSD(T) on a cluster against r²SCAN+rVV10": {"on_each_member's_sign": {"agree": 2, "disagree": 0}, "on_each_pair's_order": {"agree": 1, "disagree": 0}, "mean_difference": 0.115, "mean_absolute_difference_as_percent_of_the_mean_size": 10.9, "mean_absolute_difference_in_changes_between_members_as_percent_of_their_mean_size": 14.8}, "RPBE against r²SCAN+rVV10": {"on_each_member's_sign": {"agree": 2, "disagree": 0}, "on_each_pair's_order": {"agree": 1, "disagree": 0}, "mean_difference": 0.565, "mean_absolute_difference_as_percent_of_the_mean_size": 53.6, "mean_absolute_difference_in_changes_between_members_as_percent_of_their_mean_size": 70.5}, "ωB97M-V on a cluster against r²SCAN+rVV10": {"on_each_member's_sign": {"agree": 2, "disagree": 0}, "on_each_pair's_order": {"agree": 1, "disagree": 0}, "mean_difference": 0.09, "mean_absolute_difference_as_percent_of_the_mean_size": 8.5, "mean_absolute_difference_in_changes_between_members_as_percent_of_their_mean_size": 13.1}}}, {"quantity": "the reaction energy, in eV", "methods_and_checks": ["Plane-wave PAW DFT on slabs in VASP 6.6.1, with no zero-point terms. A learned potential proposed the structures, r²SCAN+rVV10 converged them, and any other method is a single point on those. Where 17 saddles from the same search were set against experiments, mostly for small molecules on silicon and metals, r²SCAN+rVV10's energy from the gas was off by 0.38 eV on average (70% of their mean size), and too low in 16. Against seven measured activation energies of eliminations from silanes, halodisilanes and germanes in the gas, r²SCAN+rVV10 with zero-point terms was off by 0.18 eV on average (8%), and missed our mark on the changes between like reactions (0.28 eV off, or about 100% of their mean size). On those molecules ωB97M-V (7%) and CCSD(T) (5%) met our marks. The highest step of one atom's removal didn't predict the measured activation energies of eight whole etches of Si and SiO₂, and missed our mark. Three of those, all by halogens or their atoms, had a stage for which no path to a stable product was found, and the other five were off by 0.8 eV on average (about 80%). These checks, and any counts of repeated searches, are from calculations in our DFT code, another code. The quickest 26 of 28 steps that were searched afresh in both codes had the same sort of outcome, though in one a search found only a part of the path. Their r²SCAN+rVV10 barriers and other energies differed by a mean 0.018 eV (under 2%), and by at most 0.05 eV but for two reaction energies (0.13 and 0.28 eV), whose searches probably found different products. The other 2 weren't compared. RPBE has no dispersion term, so can put a state that dispersion binds, as it does a large adsorbed molecule, far too high. The methods' agreement is therefore also counted without it. A value “on a cluster” is a hybrid's on the slab, corrected to the named method on a cluster that is cut from it, and so isn't independent of that hybrid's. A relay comes back unchanged, so it can't change this energy. Any differences here only show which forms of the surface and the product each case's search found."], "members": [{"member": "NH₃", "note": "It's to the lowest product found, which is at another bond or site than the path. The path's own is +0.11 eV in r²SCAN+rVV10.", "r²SCAN+rVV10": -0.16, "HSE06-D3(BJ)": -0.05, "rev-vdW-DF2": -0.07, "RPBE": 0.32}, {"member": "a group of the surface", "note": "Its own record lists a doubt. It's to the lowest product found, which is at another bond or site than the path. The path's own is +0.50 eV in r²SCAN+rVV10.", "r²SCAN+rVV10": -0.16, "HSE06-D3(BJ)": -0.05, "rev-vdW-DF2": -0.07, "RPBE": 0.32}], "agreement": {"margin": 0.03, "all methods but RPBE": {"on_each_member's_sign": {"agree": 2, "disagree": 0}, "on_each_pair's_order": {"agree": 0, "disagree": 0, "too_close_to_tell": 1}}, "all methods": {"on_each_member's_sign": {"agree": 0, "disagree": 2}, "on_each_pair's_order": {"agree": 0, "disagree": 0, "too_close_to_tell": 1}}, "HSE06-D3(BJ) against r²SCAN+rVV10": {"on_each_member's_sign": {"agree": 2, "disagree": 0}, "on_each_pair's_order": {"agree": 0, "disagree": 0, "too_close_to_tell": 1}, "mean_difference": 0.11, "mean_absolute_difference_as_percent_of_the_mean_size": 68.8, "mean_absolute_difference_in_changes_between_members_as_percent_of_their_mean_size": null}, "rev-vdW-DF2 against r²SCAN+rVV10": {"on_each_member's_sign": {"agree": 2, "disagree": 0}, "on_each_pair's_order": {"agree": 0, "disagree": 0, "too_close_to_tell": 1}, "mean_difference": 0.09, "mean_absolute_difference_as_percent_of_the_mean_size": 56.2, "mean_absolute_difference_in_changes_between_members_as_percent_of_their_mean_size": null}, "RPBE against r²SCAN+rVV10": {"on_each_member's_sign": {"agree": 0, "disagree": 2}, "on_each_pair's_order": {"agree": 0, "disagree": 0, "too_close_to_tell": 1}, "mean_difference": 0.48, "mean_absolute_difference_as_percent_of_the_mean_size": 300.0, "mean_absolute_difference_in_changes_between_members_as_percent_of_their_mean_size": null}}}]}